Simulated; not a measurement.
{"formula": "RbCdAsO4", "space_group": "P2_1/m", "property": "spin–orbit splittings at the band edges", "method": {"name": "r²SCAN with spin–orbit coupling", "program": "dft", "known_error": "In our tests on 11 semiconductors with no atom heavier than tellurium, r²SCAN's split-off energies were typically 5% under the measured ones (in Carrier and Wei, arXiv:cond-mat/0403409), while its gaps are usually too narrow, and its spin splittings have had only one test against measurement (Sakano et al., arXiv:1205.3005)."}, "notes": ["The bands, and so the gap, were made self-consistent with spin–orbit coupling, with no atom moved.", "The crystal has an inversion, which with time reversal keeps every level twofold, so no band's spins are split.", "Coordinates of k are in the reciprocal axes of the conventional cell.", "The remaining notes are on the crystal's structure and ground state.", "The gap in r²SCAN is typically 20 to 30% too narrow, by our tests."], "caution": "The crystal's structure or ground state is in some doubt; see the notes after the results.", "values": {"r²SCAN_gap_without_the_coupling_eV": 3.25, "r²SCAN_gap_with_the_coupling_eV": 3.24, "valence_top_at": "near k = (0, 0.17, 0.5)", "conduction_bottom_at": "Γ", "valence_spin_splitting_meV": 0, "valence_spin_splitting_coefficient_α_eV_Å": 0, "conduction_spin_splitting_meV": 0, "conduction_spin_splitting_coefficient_α_eV_Å": 0}, "structure": {"cell": {"a": 5.687, "b": 5.871, "c": 7.439, "beta": 107.14}, "sites": [["Rb", "2e", 0.2072, 0.25, 0.4386], ["Cd", "2e", 0.2973, 0.25, 0.9616], ["As", "2e", 0.7531, 0.25, 0.8453], ["O", "2e", 0.926, 0.25, 0.6958], ["O", "2e", 0.9501, 0.25, 0.0639], ["O", "4f", 0.4483, 0.5262, 0.1859]], "relaxed_in": "r²SCAN", "starting_structure": "a calculated one from the Alexandria database"}, "ground_state": {"method": "r²SCAN", "program": "dft", "energy_above_hull_meV_per_atom": 26, "magnetic_order": "none"}, "notes_on_the_results": {"notes": ["Without the coupling, neither edge is a threefold level that lies clear of the other bands, so no split-off energy is given.", "The remaining notes are on the crystal's structure and ground state.", "The crystal lies 26 meV per atom above another structure of this formula, one built by analogy with a form of RbNiAsO₄, in space group R-3."]}, "run_times": {"this_property": ["r²SCAN+SOC single point with band energies (14 atoms, 40 k-points, with a search for the band edges over many further k-points): 19 s on 16 vCPUs (Intel Xeon)."]}}